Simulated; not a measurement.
{"formula": "Zn2Sn2As3P", "space_group": "C2", "property": "point defect", "of": {"defect": "interstitial H"}, "method": {"name": "HSE06 supercell at one k-point, with the atoms held where r²SCAN+rVV10 left them after a search in PBEsol, and corrected for its size", "program": "VASP 6.6.1, with our DFT code for the band gap and the permittivities, and pydefect 0.10.1 for the correction", "known_error": "Hydrogen's levels were 0.09 eV from measured ones on average in eight semiconductors."}, "notes": ["Charges from +1 to −3 were calculated, in a supercell of 48 atoms whose images lie 10.8 Å apart. There, at one mean-value k-point, away from Γ, VASP relaxed 18 defect structures with PBEsol, and then, with r²SCAN+rVV10, the best at each charge that the defect held. A relaxation stops, often at its first step in the second functional, once it is predicted to gain under 4 meV more in the first or 8 meV in the second, and that gain is counted. One that runs out of steps may have up to 50 meV left. The size correction (after Kumagai and Oba) uses a static permittivity of 14.5 to 15.1 by axis.", "Only its likeliest places were calculated, so a lower one may have been missed. Only the nearest neighbours are listed, so longer bonds may be left out.", "A shallow level's depth isn't the hybrid's own, since the model takes its mass and permittivity from the study in r²SCAN."], "caution": "The crystal's structure or ground state is in some doubt; see the notes after the results.", "structure": {"cell": {"a": 12.968, "b": 5.792, "c": 5.775, "beta": 116.44}, "sites": [["Zn", "4c", 0.1206, 0, 0.8604], ["Sn", "4c", 0.1244, 0.4877, 0.3776], ["As", "2a", 0, 0.7662, 0], ["As", "4c", 0.2499, 0.7416, 0.7769], ["P", "2b", 0, 0.2252, 0.5]], "relaxed_in": "r²SCAN+rVV10", "starting_structure": "a calculated one from the Open Quantum Materials Database"}, "values": {"host_band_gap_eV": 0.97, "stable_charges": [1, 0], "transition_levels": [{"charges": "+1/0", "above_valence_band_eV": 0.97, "below_conduction_band_eV": 0.0, "kind": "shallow donor"}]}, "ground_state": {"method": "r²SCAN+rVV10", "program": "our DFT code", "energy_above_hull_meV_per_atom": 2, "magnetic_order": "none"}, "notes_on_the_results": {"notes": ["VASP then ran HSE06 on two of the defect's structures and on the perfect cell, with the atoms held. Those are the states that were stable in r²SCAN or might become so, and the hybrid hasn't tested any other charge. The valence-band top is the perfect cell's highest level, moved by r²SCAN's step from its k-point to the true top, and the gap of 1.0 eV is HSE06's by our DFT code. These values leave out spin–orbit coupling, which narrows the ground state's gap by 0.07 eV.", "As the Fermi level rises through the gap, the defect's charge goes from +1 to 0. (+1/0) is shallow: no deeper state of its electron was found, and a hydrogen-like model with a calculated band mass of 0.072 free-electron masses binds it by under 0.01 eV. No negative state was found to be stable in the gap (though the crossing (+1/−1) lies only 0.02 eV inside the conduction band).", "Counting from the valence-band top, the study from r²SCAN+rVV10's energies, in the same gap, has (+1/−1) at 0.85 eV.", "At a charge of +1, it has 1 P at 1.39 Å.", "The remaining notes are on the crystal's structure and ground state.", "At its size, the gap in r²SCAN+rVV10 is typically 20 to 40% too narrow, by our tests, and can be under half the real one."]}, "run_times": {"this_property": ["Our DFT code, r²SCAN single point, 2 runs (8 atoms): 11 s (48 k-points) and 22 s (200 k-points) on 4 vCPUs (AMD EPYC).", "Our DFT code, r²SCAN single point with band energies (8 atoms, 135 k-points, bands at 172 k-points): 15 s on 16 vCPUs (AMD EPYC).", "Our DFT code, r²SCAN single point with band energies, 2 runs (8 atoms): 12 s (5×5×5 k-mesh, bands at 4 k-points) and 19 s (135 k-points, bands at 5 k-points) on 4 vCPUs (AMD EPYC).", "Our DFT code, HSE06 single point with band energies (8 atoms, 75 k-points, bands at 3 k-points): 1.9 min on 16 vCPUs (AMD EPYC).", "Our DFT code, r²SCAN DFPT Γ-point phonons, permittivity and Born charges with their ground state (8 atoms, 200 k-points, further k-points of its own for the field's response): 3.7 min on 16 vCPUs (AMD EPYC).", "pydefect, finite-size charge corrections, 22 runs: 1 to 3 s each on 4 vCPUs (AMD EPYC), summing to 52 s.", "Its runs, timed or not, include those on the perfect crystal, and the semilocal search for the defect's structures."]}}